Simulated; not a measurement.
{"formula": "BaCaMgAs2", "space_group": "Cmc2_1", "property": "Raman spectrum", "method": {"name": "harmonic modes at Γ, from force constants by displacements in r²SCAN+rVV10, and Born charges and Raman tensors by perturbation theory in r²SCAN, with Placzek's formula for a powder's areas at 532 nm and 300 K, off resonance", "program": "The DFT code, with our own scripts for the modes, their symmetries and their areas", "known_error": "In our tests on 40 insulators, half of 110 measured Raman lines were met within 1.4%, and nine in ten within 7%; the line of largest area was the one that is measured strongest in 8 of 10 crystals (whose spectra we took from memory), and no efficiency was set against a measured one."}, "notes": ["Strongest means of largest area. Widths aren't calculated, and a narrow line may stand taller.", "Only a few kinds of bond are examined in naming a mode's motion, so it may also stretch others.", "Stability away from Γ wasn't calculated."], "caution": "Some of these results are doubtful; see the notes after them.", "values": {"lines_allowed_by_symmetry": 27, "strongest_line_cm-1": 114, "strongest_line_percent_of_area": 15, "strongest_line_efficiency_1e-9_per_cm_per_sr": 470, "total_efficiency_1e-9_per_cm_per_sr": 3200, "lines": [{"frequency_cm-1": 65, "symmetry": "A1", "area_percent_of_strongest": 34, "kinetic_energy_and_motion": "Ba 62%, As 26%"}, {"frequency_cm-1": 66, "symmetry": "A2", "area_percent_of_strongest": 16, "kinetic_energy_and_motion": "Ba 94%"}, {"frequency_cm-1": 78, "symmetry": "B1", "area_percent_of_strongest": 6, "kinetic_energy_and_motion": "Ba 58%, As 24%"}, {"frequency_cm-1": 80, "symmetry": "B2", "area_percent_of_strongest": 1, "kinetic_energy_and_motion": "Ba 79%, As 18%"}, {"frequency_cm-1": 82, "symmetry": "A1", "area_percent_of_strongest": 4, "kinetic_energy_and_motion": "Ba 59%, As 30%"}, {"frequency_cm-1": 96, "symmetry": "B2", "area_percent_of_strongest": 7, "kinetic_energy_and_motion": "As 72%, Ba 20%"}, {"frequency_cm-1": 106, "symmetry": "A1", "area_percent_of_strongest": 4, "kinetic_energy_and_motion": "As 61%, Ca 22%, Ba 16%"}, {"frequency_cm-1": 114, "symmetry": "A2", "area_percent_of_strongest": 100, "kinetic_energy_and_motion": "As 83%"}, {"frequency_cm-1": 117, "symmetry": "B2", "area_percent_of_strongest": 24, "kinetic_energy_and_motion": "Ba 55%, As 42%"}, {"frequency_cm-1": 119, "symmetry": "A1", "area_percent_of_strongest": 74, "kinetic_energy_and_motion": "As 76%, Ba 16%"}, {"frequency_cm-1": 129, "symmetry": "B1", "area_percent_of_strongest": 10, "kinetic_energy_and_motion": "As 89%"}, {"frequency_cm-1": 130, "symmetry": "A2", "area_percent_of_strongest": 28, "kinetic_energy_and_motion": "As 95%"}, {"frequency_cm-1": 150, "symmetry": "B2", "area_percent_of_strongest": 9, "kinetic_energy_and_motion": "As 96%"}, {"frequency_cm-1": 155, "symmetry": "A1", "area_percent_of_strongest": 54, "kinetic_energy_and_motion": "As 84%"}, {"frequency_cm-1": 162, "symmetry": "A2", "area_percent_of_strongest": 4, "kinetic_energy_and_motion": "Ca 98%"}, {"frequency_cm-1": 163, "symmetry": "B2", "area_percent_of_strongest": 40, "kinetic_energy_and_motion": "As 86%"}, {"frequency_cm-1": 165, "symmetry": "A1", "area_percent_of_strongest": 7, "kinetic_energy_and_motion": "Ca 50%, As 28%, Mg 18%"}, {"frequency_cm-1": 178, "symmetry": "A1", "area_percent_of_strongest": 78, "kinetic_energy_and_motion": "Ca 69%, As 29%"}, {"frequency_cm-1": 185, "symmetry": "B2", "area_percent_of_strongest": 9, "kinetic_energy_and_motion": "Mg 44%, Ca 40%"}, {"frequency_cm-1": 185, "symmetry": "B1", "area_percent_of_strongest": 13, "kinetic_energy_and_motion": "Ca 67%, As 32%"}, {"frequency_cm-1": 201, "symmetry": "B2", "area_percent_of_strongest": 11, "kinetic_energy_and_motion": "Ca 70%, As 18%"}, {"frequency_cm-1": 210, "symmetry": "A1", "area_percent_of_strongest": 30, "kinetic_energy_and_motion": "Mg 78%; stretches Mg–As"}, {"frequency_cm-1": 255, "symmetry": "B2", "area_percent_of_strongest": "<1", "kinetic_energy_and_motion": "Mg 57%, Ca 38%; stretches Mg–As"}, {"frequency_cm-1": 278, "symmetry": "B2", "area_percent_of_strongest": 21, "kinetic_energy_and_motion": "Mg 66%, Ca 26%; stretches Mg–As"}, {"frequency_cm-1": 279, "symmetry": "A1", "area_percent_of_strongest": 83, "kinetic_energy_and_motion": "Mg 80%; stretches Mg–As"}, {"frequency_cm-1": 292, "symmetry": "A2", "area_percent_of_strongest": 3, "kinetic_energy_and_motion": "Mg 85%; stretches Mg–As"}, {"frequency_cm-1": 293, "symmetry": "B1", "area_percent_of_strongest": 3, "kinetic_energy_and_motion": "Mg 83%; stretches Mg–As"}], "optical_modes_by_where_symmetry_allows_them": {"Raman": "5A2", "Raman and infrared": "9A1 + 4B1 + 9B2"}, "mean_electronic_permittivity": 8.09}, "structure": {"cell": {"a": 4.451, "b": 17.702, "c": 7.095}, "sites": [["Ba", "4a", 0, 0.1983, 0], ["Ca", "4a", 0, 0.0257, 0.2939], ["Mg", "4a", 0, 0.4071, 0.127], ["As", "4a", 0, 0.1631, 0.5312], ["As", "4a", 0, 0.4455, 0.5034]], "relaxed_in": "r²SCAN+rVV10", "starting_structure": "a calculated one from the Open Quantum Materials Database"}, "ground_state": {"method": "r²SCAN+rVV10", "program": "dft", "energy_above_hull_meV_per_atom": 0, "magnetic_order": "none"}, "notes_on_the_results": {"notes": ["The line at 279 cm⁻¹ is 83% as strong as the strongest, so a small error could make them change places.", "In the vibration at 114 cm⁻¹, with the largest move of an atom taken as 0.1 Å, the first-order changes of length include −0.02 to +0.02 Å for Mg–As (2.64 to 2.76 Å long, and changing most at 2.64), −0.02 to +0.02 Å for Ca–As (2.96 to 3.08 Å long, and changing most at 3.08) and −0.08 to +0.08 Å for Ba–As (3.32 to 3.82 Å long, and changing most at 3.32).", "For the three strongest lines, the sites with at least 15% of the kinetic energy are: As1 (79%) in the A2 line at 114 cm⁻¹; Mg (80%) in the A1 line at 279 cm⁻¹; Ca (69%) and As2 (24%) in the A1 line at 178 cm⁻¹. An element's sites are numbered in the structure's order.", "With a least direct gap of only 1.20 eV in r²SCAN+rVV10, the Raman strengths are rough, and in our test a gap of 1.2 eV gave ZnO the wrong strongest line. They grow fast as a gap narrows, so any error in the gap shows in them, and a laser of 2.33 eV that is near the real gap, or above it, gives other strengths, by resonance.", "Polar modes are given at their transverse frequencies, with only the Raman area that is scattered within about 15 cm⁻¹ of those. Their longitudinal and oblique waves scatter at other frequencies, up to 310 cm⁻¹, and are left out of the lines, the total and the shares.", "The remaining notes are on the crystal's structure and ground state.", "At its size, the gap in r²SCAN+rVV10 is typically 20 to 40% too narrow, by our tests, and can be under half the real one."]}, "run_times": {"this_property": ["r²SCAN+rVV10 finite-difference Γ-point phonons with their ground state (10 atoms, 120 k-points): 94 s on 16 vCPUs (AMD EPYC).", "r²SCAN DFPT permittivity and Born charges with their ground state (10 atoms, 120 k-points, further k-points of its own for the field's response): 36 s on 16 vCPUs (AMD EPYC).", "r²SCAN DFPT Raman tensors and χ⁽²⁾ with their ground state (10 atoms, 36 k-points, 288-point k-mesh for the density and further k-points of its own for the field's response): 7.8 min on 16 vCPUs (AMD EPYC).", "Together these used 2.7 vCPU-hours."]}}